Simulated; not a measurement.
{"formula": "CdGaAsS", "space_group": "R3m", "property": "point defect", "of": {"defect": "As vacancy"}, "method": {"name": "DD-RSH-CAM supercell at one k-point, with the atoms held where r²SCAN left them after a search in PBEsol, and corrected for its size", "program": "VASP 6.6.1, with our DFT code for the band gap and the permittivities, and pydefect 0.10.1 for the correction", "known_error": "Seven anion vacancies' levels were 0.2 eV from measured ones on average."}, "notes": ["Charges from +3 to −3 were calculated, in a supercell of 48 atoms whose images lie 10.8 Å apart. There, at one mean-value k-point, away from Γ, VASP relaxed 20 defect structures with PBEsol, and then, with r²SCAN, the best at each charge that the defect held. A relaxation stops, often at its first step in the second functional, once it is predicted to gain under 4 meV more in the first or 8 meV in the second, and that gain is counted. One that runs out of steps may have up to 50 meV left. The size correction (after Kumagai and Oba) uses a static permittivity of 11.3 to 11.7 by axis.", "Only the nearest neighbours are listed, so longer bonds may be left out."], "caution": "Some of these results are doubtful; see the notes after them.", "values": {"host_band_gap_eV": 1.63, "stable_charges": [3, 1, 0, -1], "further_charges_may_be_stable": true, "transition_levels": [{"charges": "+3/+1", "above_valence_band_eV": 0.62, "below_conduction_band_eV": 1.01}, {"charges": "+1/0", "above_valence_band_eV": 1.19, "below_conduction_band_eV": 0.44}, {"charges": "0/-1", "above_valence_band_eV": 1.44, "below_conduction_band_eV": 0.19}]}, "structure": {"cell": {"a": 4.05, "c": 20.212}, "sites": [["Cd", "3a", 0, 0, 0], ["Ga", "3a", 0, 0, 0.4996], ["As", "3a", 0, 0, 0.8709], ["S", "3a", 0, 0, 0.3844]], "relaxed_in": "r²SCAN", "starting_structure": "a calculated one, made by putting other elements into a structure from the Materials Project or the Crystallography Open Database and relaxing it with the learned potential PET-OMat"}, "ground_state": {"method": "r²SCAN", "program": "our DFT code", "energy_above_hull_meV_per_atom": 12, "magnetic_order": "none"}, "notes_on_the_results": {"notes": ["VASP then ran DD-RSH-CAM on seven of the defect's structures and on the perfect cell, with the atoms held. Those are the states that were stable in r²SCAN or might become so, and the hybrid hasn't tested any other charge. The valence-band top is the perfect cell's highest level, moved by r²SCAN's step from its k-point to the true top, and the gap of 1.6 eV is DD-RSH-CAM's by our DFT code. DD-RSH-CAM's share of exact exchange falls from 100% at short range to 12% at long range, which is the inverse of the crystal's electronic permittivity, and is half way between at 0.4 Å.", "As the Fermi level rises through the gap, the defect's charge goes from +3 to +1, then 0, then −1. (+3/+1) lies 0.62 eV above the valence-band top and 1.01 eV below the conduction-band bottom. It takes more than one electron at once (negative U), and there the charge +2 lies 0.33 eV higher. (+1/0) lies 1.19 eV above the valence-band top and 0.44 eV below the conduction-band bottom. (0/−1) lies 1.44 eV above the valence-band top and 0.19 eV below the conduction-band bottom.", "Counting from the valence-band top, the study from r²SCAN's energies, in HSE06's gap of 1.4 eV, has (+3/+1) at 0.39 eV; (+1/0) at 0.91 eV; (0/−1) at 1.18 eV. That puts (+3/+1) 1.00 eV, (+1/0) 0.48 eV and (0/−1) 0.21 eV below HSE06's conduction-band bottom.", "At a charge of +3, its 3 nearest Ga (at first 2.46 Å away) move about 0.6 Å outwards, and its nearest Cd (at first 2.61 Å away) moves about 0.75 Å outwards. At a charge of +1, its 3 nearest Ga (at first 2.46 Å away) move by up to 0.5 Å outwards and 0.3 Å inwards, and its nearest Cd (at first 2.61 Å away) moves about 0.7 Å inwards. At a charge of 0, with one unpaired electron and 51% of the atoms' spin on two Ga, one Cd atom nearby moves 1.2 Å towards the site, and then has 3 S at 2.84 to 3.11 Å and 2 Ga at 2.92 Å. At a charge of −1, one Ga atom nearby moves 1.0 Å towards the site, and then has 1 S at 2.42 Å, 2 Ga at 2.75 Å and 2 As at 2.79 Å.", "The study in r²SCAN has these doubts, which the hybrid hasn't tested. With the Fermi level at the valence-band top, S on As's site and a distant vacancy of S together cost 1.0 eV less, so there this vacancy may turn into such a pair.", "The remaining notes are on the crystal's structure and ground state.", "At its size, the gap in r²SCAN is typically 20 to 40% too narrow, by our tests, and can be under half the real one."]}, "run_times": {"this_property": ["Our DFT code, r²SCAN DFPT permittivity and Born charges with their ground state (4 atoms, 256 k-points, further k-points of its own for the field's response): 67 s on 4 vCPUs (AMD EPYC).", "Our DFT code, RPA@r²SCAN dielectric matrix at one q-point with its ground state (4 atoms, 4 k-points, 859 empty bands, 150 eV screening cutoff): 10 s on 4 vCPUs (Intel Xeon).", "Our DFT code, DD-RSH-CAM single point (4 atoms, 196 k-points): 17 s on 16 vCPUs (AMD EPYC).", "Our DFT code, DD-RSH-CAM's screened stand-in single point with band energies (4 atoms, 196 k-points, bands at 2 k-points): 31 s on 16 vCPUs (Intel Xeon).", "Our DFT code, r²SCAN single point (4 atoms, 108 k-points): 4 s on 4 vCPUs (AMD EPYC 9R45).", "Our DFT code, HSE06 single point with band energies (4 atoms, 196 k-points, bands at 2 k-points): 58 s on 16 vCPUs (Intel Xeon).", "Our DFT code, r²SCAN single point with band energies (4 atoms, 196 k-points, bands at 4 k-points): 4 s on 4 vCPUs (AMD EPYC).", "Our DFT code, r²SCAN DFPT Γ-point phonons, permittivity and Born charges with their ground state (4 atoms, 256 k-points, further k-points of its own for the field's response): 25 s on 16 vCPUs (AMD EPYC).", "pydefect, finite-size charge corrections, 29 runs: 1 to 3 s each on 4 vCPUs, summing to 38 s.", "Its runs, timed or not, include those on the perfect crystal, and the semilocal search for the defect's structures."]}}